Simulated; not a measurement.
{"formula": "Y4CSe", "space_group": "P2/m", "property": "Bader charges", "method": {"name": "r²SCAN, with Bader's analysis of the density", "program": "our DFT code", "known_error": "In our tests on over 100 crystals, our DFT code's and VASP's mean charges of an element differed by 0.01 e in the median, and by about 0.3 e at most, in perchlorates, where our DFT code's match a calculation with all the electrons."}, "notes": ["Sites are numbered by element in the order of the structure's list, and are given only where an element's atoms differ by 0.05 e or more.", "A Bader charge is not an oxidation state: in a salt it's usually smaller, and in an alloy it also counts how the atoms share the space.", "Our own script averages the atoms' charges, and gives any maximum of the density on a bond between two like atoms of a non-metal or metalloid to those atoms.", "Electrons between the atoms, as in an electride, count as an atom's unless the density has a maximum there."], "caution": "The crystal's structure or ground state is in some doubt; see the notes after the results.", "structure": {"cell": {"a": 6.424, "b": 3.771, "c": 6.757, "beta": 106.87}, "sites": [["Y", "2m", 0.2446, 0, 0.7801], ["Y", "2n", 0.2314, 0.5, 0.2], ["C", "1a", 0, 0, 0], ["Se", "1f", 0, 0.5, 0.5]], "relaxed_in": "r²SCAN", "starting_structure": "a calculated one from the Alexandria database"}, "values": {"mean_charges_e": {"Y": 1.1, "C": -2.5, "Se": -1.75}, "charges_of_unlike_sites_e": {"Y1": 0.94, "Y2": 1.26}, "mean_basin_volumes_Å3": {"Y": 25.0, "C": 22.4, "Se": 32.5}, "electrons_outside_the_atoms_per_formula_unit": 0.14}, "ground_state": {"method": "r²SCAN", "program": "our DFT code", "energy_above_hull_meV_per_atom": 87, "magnetic_order": "antiferromagnetic"}, "notes_on_the_results": {"notes": ["The density has maxima away from the nuclei, whose 0.14 electrons per formula unit belong to no atom.", "The remaining notes are on the crystal's structure and ground state.", "Only some starts reach its moments, and DFT often gives such a metal moments that the real one lacks, so this one's may not be real."]}, "run_times": {"this_property": ["Our DFT code, r²SCAN single point with Bader charges, 2 runs (12 atoms, 280 k-points, spin-polarised): 77 s to 3.0 min each on 16 vCPUs (Intel Xeon)."]}}